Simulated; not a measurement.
{"formula": "RbDy2Cl7", "space_group": "Pnma", "property": "band gap", "method": {"name": "HSE06, without phonons or spin–orbit coupling", "program": "our DFT code"}, "notes": ["HSE06's band edges were sought on its k-mesh, at points where the ground state's bands lie at or near their edges, and where its own levels pointed to a narrower gap. So a place that symmetry doesn't fix is usually taken from those bands, and is only rough.", "Real 4f levels can lie within the gap, and absorb light below it.", "Coordinates of k are in the reciprocal axes of the conventional cell.", "The remaining notes are on the crystal's structure and ground state.", "Dy is calculated as trivalent, with its 4f electrons held in the core, so their moment and levels are left out. Its PAW file is pslibrary's, regenerated with an added f projector that was set by agreement with VASP."], "values": {"band_gap_eV": 5.82, "gap_type": "indirect, but nearly direct", "valence_top_at": "near k = (0, 0, 0.33)", "conduction_bottom_at": "Γ", "least_direct_gap_eV": 5.83, "least_direct_gap_at": "Γ"}, "structure": {"cell": {"a": 12.595, "b": 6.89, "c": 12.582}, "sites": [["Rb", "4c", 0.0488, 0.25, 0.1914], ["Dy", "4c", 0.2339, 0.25, 0.5366], ["Dy", "4c", 0.2496, 0.25, 0.8391], ["Cl", "4c", 0.3992, 0.25, 0.684], ["Cl", "8d", 0.1137, 0.0096, 0.4177], ["Cl", "8d", 0.1285, 0.0095, 0.9575], ["Cl", "8d", 0.1722, 0.0038, 0.6901]], "relaxed_in": "r²SCAN+rVV10", "starting_structure": "a measured one from the Crystallography Open Database"}, "ground_state": {"method": "r²SCAN+rVV10", "program": "our DFT code", "energy_above_hull_meV_per_atom": 0, "band_gap_eV": 4.91, "magnetic_order_without_4f_moments": "none"}, "notes_on_the_results": {"notes": ["At their nearest, the two edges' k-points lie 0.17 Å⁻¹ apart."], "on_the_method": {"known_error": "In our tests on ten ionic halides to which it gave 4 to 6 eV, HSE06 was 1.1 to 2.6 eV narrower than the measured band gap."}}, "run_times": {"this_property": ["Our DFT code, HSE06 single point with band energies (40 atoms, 4 k-points, bands at 7 k-points): 6.8 min on 32 vCPUs (AMD EPYC)."]}}